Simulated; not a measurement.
{"formula": "BaSb2Xe5F22", "space_group": "Fmmm", "property": "Bader charges", "method": {"name": "r²SCAN, with Bader's analysis of the density", "program": "our DFT code", "known_error": "In our tests on over 100 crystals, our DFT code's and VASP's mean charges of an element differed by 0.01 e in the median, and by about 0.3 e at most, in perchlorates, where our DFT code's match a calculation with all the electrons."}, "notes": ["Sites are numbered by element in the order of the structure's list, and are given only where an element's atoms differ by 0.05 e or more.", "A Bader charge is not an oxidation state: in a salt it's usually smaller, and in an alloy it also counts how the atoms share the space.", "Our own script averages the atoms' charges, and gives any maximum of the density on a bond between two like atoms of a non-metal or metalloid to those atoms.", "The values leave out spin–orbit coupling.", "The remaining notes are on the crystal's structure and ground state.", "The gap of a halide in r²SCAN is typically 25 to 35% too narrow, by our tests."], "values": {"mean_charges_e": {"Ba": 1.82, "Sb": 3.41, "Xe": 1.26, "F": -0.68}, "charges_of_unlike_sites_e": {"F1": -0.61, "F2": -0.62, "F3": -0.74, "F4": -0.62, "F5": -0.73}, "mean_basin_volumes_Å3": {"Ba": 23.2, "Sb": 8.2, "Xe": 33.9, "F": 16.1}}, "structure": {"cell": {"a": 12.271, "b": 13.779, "c": 13.706}, "sites": [["Ba", "4a", 0, 0, 0], ["Sb", "8d", 0.25, 0, 0.25], ["Xe", "4b", 0, 0, 0.5], ["Xe", "8c", 0, 0.25, 0.25], ["Xe", "8e", 0.25, 0.25, 0], ["F", "8h", 0, 0.3544, 0], ["F", "16m", 0, 0.1787, 0.1215], ["F", "16n", 0.1227, 0, 0.1704], ["F", "16o", 0.1838, 0.1162, 0], ["F", "32p", 0.1857, 0.0971, 0.3284]], "relaxed_in": "r²SCAN", "starting_structure": "a measured one from the Crystallography Open Database"}, "ground_state": {"method": "r²SCAN", "program": "our DFT code", "energy_above_hull_meV_per_atom": 0, "magnetic_order": "none"}, "notes_on_the_results": {"notes": ["The basins leave out 3% of the cell, where the density is under 0.001 electrons per bohr³."]}, "run_times": {"this_property": ["Our DFT code, r²SCAN single point with Bader charges (30 atoms, 4×4×4 k-mesh): 25 s on 16 vCPUs (AMD EPYC)."]}}